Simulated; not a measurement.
{"material": "amorphous Ga₈₃Zn₉Sn₈ oxide", "family": "amorphous oxide semiconductors", "design": {"base": "Ga", "second": "Zn", "second_percent": 9, "third": "Sn", "third_percent": 8, "fourth": null, "fourth_percent": 0}, "nominal_atomic_percent": {"Ga": 33.27, "O": 59.92, "Sn": 3.21, "Zn": 3.61}, "method": "One cell of this glass, which learned potentials quenched from the melt and DFT then relaxed. One cell's values scatter about the glass's. Springs kept the hot anions from pairing. So fast a quench leaves more disorder than a real glass has, and the composition may really crystallise or unmix. VASP then calculated the cells in r²SCAN+rVV10 at one k-point, without spin. A cell counts as relaxed if no force is over 0.15 eV/Å. A learned potential proposes how the ions follow a strain or a field, and directions in which it slides are pinned. That can leave one cell's modulus a fifth too high. The moduli are Voigt's averages, an upper bound. Neighbours are counted within 1.32 times the cation's usual distance to its three nearest anions, and their means are over the cations. The mean bond length averages each kind of bond's median. The formation energy is from the elements' crystals and molecules, whose runs had their own cutoff and k-meshes, with no correction. The electrons' responses are plain r²SCAN's. The spectrum is of independent electrons on a finer mesh, with the empty bands raised by HSE06's shift. Tauc's line is fitted where α is 30,000 to 200,000 per cm, and no gap is given where it ends well below the cells' lowest transitions. The index is at 633 nm, from ε∞ in a finite field, with that spectrum's dispersion.", "check_against_measurements": {"summary": "Against measurements on dense films and bulk glasses of oxides and oxynitrides, this method's mean error, and its root-mean-square error in a change, were: density 1% low and 5% (45 cases); Young's modulus 18% low and 21% (29 cases); index 1% high and 3% (34 cases); dielectric constant κ 3% low and 37% (76 cases); Tauc gap 13% low and 23% (31 cases, and 1 with no value). Over amorphous materials of all sorts, they were 1% high and 2% for 50 bond lengths, and 1% high and 13% for 53 coordination numbers. No formation energy or thermal conductivity was compared.", "properties": {"density": {"bar": "met", "least_change_taken_as_resolved": "12%"}, "Young's modulus": {"bar": "missed, with an error in a change of 21% (23% among films), against a bar of 11% and 64% for predicting no change", "least_change_taken_as_resolved": "26%"}, "refractive index": {"bar": "missed, with an error in a change of 4.1% among films, against a bar of 3.5% and 19% for predicting no change", "least_change_taken_as_resolved": "7%"}, "dielectric constant κ": {"bar": "missed, with an error in a change of 37% (45% among films), against a bar of 15% and 90% for predicting no change", "least_change_taken_as_resolved": "57%"}, "mean bond length": {"bar": "missed, with an error in a change of 2.7% among films, against a bar of 2% and 22% for predicting no change", "least_change_taken_as_resolved": "4%"}, "mean coordination number": {"bar": "missed, with an error in a change of 13% (15% among films), against a bar of 10% and 69% for predicting no change", "least_change_taken_as_resolved": "17%"}}}, "atoms_in_the_cell": {"Ga": 34, "O": 62, "Sn": 4, "Zn": 3}, "density_g_per_cm3": 5.392, "youngs_modulus_gpa": 117.605, "mean_coordination": 4.854, "mean_bond_length_angstrom": 1.93, "formation_energy_ev_per_atom": -1.942, "static_dielectric_constant": 10.946, "refractive_index": 1.915, "bulk_modulus_gpa": 102.432, "shear_modulus_gpa": 44.934, "electronic_dielectric_constant": 3.552, "hse06_gap_between_levels_at_gamma_ev": 3.049, "failures": [], "structure_from_the_learned_potential": {"cubic_cell_side_angstrom": 10.776, "positions_angstrom": {"Ga": [[4.428, 7.273, 9.47], [4.199, 10.289, 7.524], [0.788, 5.934, 6.041], [2.135, 10.166, 9.69], [1.861, 2.513, 9.004], [8.314, 1.379, 3.742], [5.393, 5.936, 3.315], [6.847, 1.447, 0.641], [4.187, 3.338, 2.283], [10.313, 3.112, 6.237], [0.459, 8.337, 4.307], [7.379, 8.672, 6.95], [6.007, 6.191, 6.473], [3.084, 5.32, 7.701], [10.073, 6.685, 1.507], [9.017, 5.815, 7.962], [3.515, 8.318, 1.795], [2.276, 5.704, 3.217], [10.541, 8.699, 7.634], [9.305, 0.479, 6.714], [8.285, 2.707, 9.194], [0.322, 0.622, 3.879], [8.528, 10.095, 9.838], [7.726, 4.167, 2.177], [5.035, 2.904, 7.927], [6.418, 0.432, 6.145], [2.292, 5.133, 0.441], [10.642, 1.254, 0.583], [5.772, 8.826, 4.014], [3.762, 0.316, 1.285], [10.648, 3.603, 2.879], [5.798, 4.387, 10.516], [1.024, 7.001, 9.361], [1.688, 0.647, 6.706]], "O": [[0.216, 1.759, 2.349], [1.355, 3.907, 10.098], [6.297, 3.209, 9.175], [2.634, 9.787, 0.659], [7.136, 1.878, 5.156], [8.725, 7.69, 0.768], [7.624, 0.956, 9.777], [7.064, 3.322, 0.675], [9.883, 1.541, 5.193], [10.022, 4.936, 6.627], [4.588, 7.552, 3.335], [2.51, 4.929, 5.978], [5.638, 4.173, 6.729], [6.378, 5.377, 4.753], [10.6, 7.817, 5.985], [5.452, 10.512, 4.715], [5.132, 0.787, 0.18], [4.117, 2.348, 4.924], [7.564, 0.627, 2.107], [0.466, 6.184, 0.171], [10.012, 7.167, 8.653], [8.759, 4.552, 9.242], [1.793, 1.342, 4.881], [9.576, 2.521, 10.641], [8.756, 3.117, 3.276], [4.054, 9.916, 2.736], [6.02, 6.181, 10.06], [5.156, 1.235, 7.235], [9.536, 4.93, 1.823], [3.897, 9.136, 9.019], [1.542, 6.357, 7.709], [4.821, 8.077, 0.479], [0.46, 3.824, 4.627], [3.896, 4.805, 3.442], [7.076, 9.186, 10.483], [3.406, 3.563, 8.432], [6.995, 8.605, 2.59], [2.537, 6.778, 1.736], [8.876, 9.571, 8.13], [0.173, 10.424, 6.89], [4.125, 4.18, 0.632], [6.045, 9.777, 7.689], [2.88, 6.303, 9.809], [1.301, 6.665, 4.365], [1.533, 4.377, 2.136], [9.395, 10.563, 3.602], [9.743, 10.322, 0.485], [1.313, 1.085, 10.227], [4.57, 6.487, 7.69], [3.405, 1.681, 2.448], [10.13, 8.004, 2.821], [1.344, 9.844, 3.816], [2.755, 0.612, 8.326], [9.015, 2.143, 7.535], [6.657, 5.761, 1.963], [6.245, 7.945, 5.585], [1.03, 8.862, 9.068], [5.971, 3.301, 2.933], [7.975, 10.213, 5.918], [3.097, 10.219, 6.052], [1.068, 2.408, 7.256], [7.55, 6.807, 7.386]], "Sn": [[3.548, 0.42, 4.284], [6.73, 7.457, 0.767], [5.833, 3.379, 4.925], [8.764, 9.452, 2.091]], "Zn": [[5.547, 10.033, 9.774], [10.267, 4.354, 10.493], [2.333, 3.237, 5.222]]}}, "structure_relaxed_by_dft": {"cubic_cell_side_angstrom": 10.75, "positions_angstrom": {"Ga": [[4.425, 7.29, 9.445], [4.181, 10.26, 7.488], [0.747, 5.873, 5.989], [2.167, 10.133, 9.671], [1.865, 2.508, 8.998], [8.306, 1.363, 3.778], [5.409, 5.939, 3.292], [6.826, 1.447, 0.69], [4.169, 3.311, 2.258], [10.246, 3.1, 6.258], [0.46, 8.335, 4.315], [7.378, 8.64, 6.876], [5.981, 6.182, 6.43], [3.068, 5.347, 7.676], [10.065, 6.676, 1.524], [8.976, 5.815, 7.979], [3.484, 8.275, 1.794], [2.31, 5.67, 3.259], [10.527, 8.672, 7.604], [9.278, 0.452, 6.725], [8.234, 2.7, 9.193], [0.324, 0.617, 3.881], [8.528, 10.049, 9.824], [7.722, 4.149, 2.175], [5.005, 2.925, 7.89], [6.402, 0.441, 6.138], [2.293, 5.129, 0.455], [10.634, 1.236, 0.598], [5.714, 8.829, 3.972], [3.744, 0.29, 1.275], [10.638, 3.6, 2.897], [5.8, 4.393, 10.483], [1.011, 6.978, 9.34], [1.685, 0.66, 6.69]], "O": [[0.226, 1.754, 2.36], [1.347, 3.888, 10.105], [6.291, 3.222, 9.121], [2.599, 9.719, 0.689], [7.119, 1.903, 5.173], [8.707, 7.672, 0.773], [7.562, 0.92, 9.772], [7.074, 3.312, 0.653], [9.849, 1.532, 5.19], [9.942, 4.923, 6.63], [4.525, 7.514, 3.354], [2.538, 4.947, 5.927], [5.589, 4.202, 6.683], [6.425, 5.356, 4.703], [10.504, 7.789, 5.955], [5.436, 10.518, 4.697], [5.107, 0.82, 0.185], [4.107, 2.329, 4.936], [7.542, 0.595, 2.139], [0.469, 6.167, 0.184], [9.955, 7.185, 8.672], [8.726, 4.548, 9.26], [1.787, 1.357, 4.874], [9.547, 2.48, 10.612], [8.745, 3.096, 3.279], [4.077, 9.876, 2.733], [6.026, 6.174, 9.988], [5.144, 1.235, 7.254], [9.528, 4.913, 1.83], [3.924, 9.168, 9.029], [1.473, 6.304, 7.677], [4.799, 8.001, 0.504], [0.441, 3.855, 4.664], [3.939, 4.768, 3.45], [7.044, 9.129, 10.391], [3.382, 3.584, 8.409], [6.958, 8.565, 2.57], [2.524, 6.715, 1.74], [8.872, 9.596, 8.087], [0.192, 10.379, 6.823], [4.121, 4.176, 0.617], [6.042, 9.753, 7.626], [2.873, 6.296, 9.761], [1.293, 6.662, 4.35], [1.567, 4.329, 2.172], [9.39, 10.509, 3.609], [9.73, 10.282, 0.501], [1.352, 1.07, 10.239], [4.546, 6.529, 7.649], [3.376, 1.656, 2.446], [10.11, 7.998, 2.826], [1.384, 9.826, 3.794], [2.75, 0.64, 8.3], [8.969, 2.123, 7.535], [6.635, 5.727, 1.908], [6.211, 7.923, 5.533], [1.062, 8.841, 9.018], [5.968, 3.226, 2.892], [7.959, 10.185, 5.856], [3.082, 10.181, 6.022], [1.046, 2.418, 7.253], [7.522, 6.798, 7.357]], "Sn": [[3.527, 0.419, 4.262], [6.717, 7.438, 0.729], [5.805, 3.382, 4.883], [8.732, 9.419, 2.103]], "Zn": [[5.645, 10.171, 9.643], [10.233, 4.332, 10.502], [2.326, 3.231, 5.24]]}}, "run_times": ["melt and quench on the learned potential PET-MAD-S 1.6 (with VASP's single points, to correct its pressure), 6 runs (102 to 103 atoms): 3,135 to 5,576 s each on 16 vCPUs (AMD EPYC, Intel Xeon).", "r²SCAN+rVV10 relaxation in VASP, 6 runs (102 to 103 atoms): 894 to 4,007 s each on 16 vCPUs (AMD EPYC, Intel Xeon).", "r²SCAN response to a field in VASP, 4 runs (102 to 103 atoms): 2,298 to 3,729 s each on 16 vCPUs (AMD EPYC).", "r²SCAN+rVV10 force constants in VASP, 4 runs (102 to 103 atoms): 1,231 to 4,932 s each on 16 vCPUs (AMD EPYC, Intel Xeon).", "r²SCAN+rVV10 elastic constants in VASP, 6 runs (102 to 103 atoms): 2,611 to 3,530 s each on 16 vCPUs (AMD EPYC, Intel Xeon).", "HSE06 levels in VASP, 4 runs (102 to 103 atoms): 391 to 473 s each on 16 vCPUs (AMD EPYC).", "r²SCAN optical spectrum in VASP, 4 runs (102 to 103 atoms): 1,314 to 2,443 s each on 16 vCPUs (AMD EPYC, Intel Xeon).", "r²SCAN response to a field in VASP (again, by damped steps, as the Born charges had missed their sum rule) (102 atoms): 3,240 s on 16 vCPUs (Intel Xeon)."]}